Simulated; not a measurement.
{"series": "Ions by the loss of F from GeF2X2, in the gas", "what_changes": "the ligand X", "about": "These values are gathered from the members' own records, and the series may have further members that aren't given here. A pair of members is compared in the methods that have both. The methods disagree on it if two put it in opposite orders, each by more than any stated margin, and it's otherwise too close to tell if one is within that margin. Signs are counted likewise. A percentage is null where the mean size is within the margin. Agreement between methods doesn't show that they're right.", "quantities": [{"quantity": "the threshold at 0 K of dissociative attachment, with the electron on what is lost, in eV", "methods_and_checks": ["A threshold is the least energy that an electron has to bring for the parts at rest, with no barrier or resonance calculated, and a negative one means that the step gives out energy. Single points in PySCF, in a triple-zeta basis with diffuse functions (quadruple zeta for CCSD(T)), on ωB97X-D3(BJ) structures, with a shared spin–orbit shift and, unless the value is vertical, zero-point energy. A member may never have been made. Each ion has the lowest form that any start reached. Other isomers weren't searched for, and may lie lower. Thresholds of attachment aren't checked against measurements."], "members": [{"member": "e⁻ + GeH2F2 → GeH2F + F⁻ (X = H)", "ωB97M-V": 2.15, "PBE0-D3(BJ)": 2.14, "r²SCAN-D4": 2.16, "B2GP-PLYP-D3(BJ)": 2.18, "CCSD(T)": 2.26}, {"member": "e⁻ + GeMe2F2 → GeMe2F + F⁻ (X = Me)", "ωB97M-V": 2.37, "PBE0-D3(BJ)": 2.34, "r²SCAN-D4": 2.36, "B2GP-PLYP-D3(BJ)": 2.37, "CCSD(T)": 2.47}, {"member": "e⁻ + GeF2Cl2 → GeFCl2 + F⁻ (X = Cl)", "ωB97M-V": 1.79, "PBE0-D3(BJ)": 1.76, "r²SCAN-D4": 1.78, "B2GP-PLYP-D3(BJ)": 1.81, "CCSD(T)": 1.96}, {"member": "e⁻ + GeF2Br2 → GeFBr2 + F⁻ (X = Br)", "ωB97M-V": 1.69, "PBE0-D3(BJ)": 1.65, "r²SCAN-D4": 1.68, "B2GP-PLYP-D3(BJ)": 1.7, "CCSD(T)": 1.85}, {"member": "e⁻ + GeF2I2 → GeFI2 + F⁻ (X = I)", "ωB97M-V": 1.58, "PBE0-D3(BJ)": 1.54, "r²SCAN-D4": 1.56, "B2GP-PLYP-D3(BJ)": 1.58, "CCSD(T)": 1.71}, {"member": "e⁻ + GeF2(NH2)2 → GeF(NH2)2 + F⁻ (X = NH2, amido)", "ωB97M-V": 2.21, "PBE0-D3(BJ)": 2.17, "r²SCAN-D4": 2.15, "B2GP-PLYP-D3(BJ)": 2.22, "CCSD(T)": 2.35}, {"member": "e⁻ + GeF2(OH)2 → GeF(OH)2 + F⁻ (X = OH, hydroxo)", "ωB97M-V": 2.02, "PBE0-D3(BJ)": 2.0, "r²SCAN-D4": 1.99, "B2GP-PLYP-D3(BJ)": 2.06, "CCSD(T)": 2.21}], "agreement": {"margin": 0.05, "all methods": {"on_each_member's_sign": {"agree": 7, "disagree": 0}, "on_each_pair's_order": {"agree": 19, "disagree": 0, "too_close_to_tell": 2}}, "PBE0-D3(BJ) against ωB97M-V": {"on_each_member's_sign": {"agree": 7, "disagree": 0}, "on_each_pair's_order": {"agree": 20, "disagree": 0, "too_close_to_tell": 1}, "mean_difference": -0.03, "mean_absolute_difference_as_percent_of_the_mean_size": 1.5, "mean_absolute_difference_in_changes_between_members_as_percent_of_their_mean_size": 3.7}, "r²SCAN-D4 against ωB97M-V": {"on_each_member's_sign": {"agree": 7, "disagree": 0}, "on_each_pair's_order": {"agree": 20, "disagree": 0, "too_close_to_tell": 1}, "mean_difference": -0.0186, "mean_absolute_difference_as_percent_of_the_mean_size": 1.1, "mean_absolute_difference_in_changes_between_members_as_percent_of_their_mean_size": 6.9}, "B2GP-PLYP-D3(BJ) against ωB97M-V": {"on_each_member's_sign": {"agree": 7, "disagree": 0}, "on_each_pair's_order": {"agree": 20, "disagree": 0, "too_close_to_tell": 1}, "mean_difference": 0.0157, "mean_absolute_difference_as_percent_of_the_mean_size": 0.8, "mean_absolute_difference_in_changes_between_members_as_percent_of_their_mean_size": 5.0}, "CCSD(T) against ωB97M-V": {"on_each_member's_sign": {"agree": 7, "disagree": 0}, "on_each_pair's_order": {"agree": 20, "disagree": 0, "too_close_to_tell": 1}, "mean_difference": 0.143, "mean_absolute_difference_as_percent_of_the_mean_size": 7.2, "mean_absolute_difference_in_changes_between_members_as_percent_of_their_mean_size": 11.1}}}, {"quantity": "the threshold at 0 K of dissociative ionisation, in eV", "methods_and_checks": ["A threshold is the least energy that an electron has to bring for the parts at rest, with no barrier or resonance calculated, and a negative one means that the step gives out energy. Single points in PySCF, in a triple-zeta basis with diffuse functions (quadruple zeta for CCSD(T)), on ωB97X-D3(BJ) structures, with a shared spin–orbit shift and, unless the value is vertical, zero-point energy. A member may never have been made. Each ion has the lowest form that any start reached. Other isomers weren't searched for, and may lie lower. The check that follows covers only the members that are marked as within it. On 16 measured thresholds of dissociative ionisation (of halomethanes, three hydrides and three carbonyls), ωB97M-V is off by a mean of 0.25 eV (2.1%), which passes the limit of 3% that was set beforehand, as do its trends."], "members": [{"member": "e⁻ + GeH2F2 → GeH2F⁺ + F + 2 e⁻ (X = H)", "ωB97M-V": 13.69, "PBE0-D3(BJ)": 13.65, "r²SCAN-D4": 13.83, "B2GP-PLYP-D3(BJ)": 13.74, "CCSD(T)": 13.83}, {"member": "e⁻ + GeMe2F2 → GeMe2F⁺ + F + 2 e⁻ (X = Me)", "ωB97M-V": 12.69, "PBE0-D3(BJ)": 12.58, "r²SCAN-D4": 12.75, "B2GP-PLYP-D3(BJ)": 12.72, "CCSD(T)": 12.86}, {"member": "e⁻ + GeF2Cl2 → GeFCl2⁺ + F + 2 e⁻ (X = Cl)", "ωB97M-V": 14.01, "PBE0-D3(BJ)": 13.9, "r²SCAN-D4": 14.06, "B2GP-PLYP-D3(BJ)": 14.02, "CCSD(T)": 14.13}, {"member": "e⁻ + GeF2Br2 → GeFBr2⁺ + F + 2 e⁻ (X = Br)", "ωB97M-V": 13.59, "PBE0-D3(BJ)": 13.46, "r²SCAN-D4": 13.61, "B2GP-PLYP-D3(BJ)": 13.56, "CCSD(T)": 13.68}, {"member": "e⁻ + GeF2I2 → GeFI2⁺ + F + 2 e⁻ (X = I)", "ωB97M-V": 13.03, "PBE0-D3(BJ)": 12.87, "r²SCAN-D4": 13.01, "B2GP-PLYP-D3(BJ)": 12.94, "CCSD(T)": 13.06}, {"member": "e⁻ + GeF2(NH2)2 → GeF(NH2)2⁺ + F + 2 e⁻ (X = NH2, amido)", "ωB97M-V": 12.63, "PBE0-D3(BJ)": 12.51, "r²SCAN-D4": 12.66, "B2GP-PLYP-D3(BJ)": 12.63, "CCSD(T)": 12.74}, {"member": "e⁻ + GeF2(OH)2 → GeF(OH)2⁺ + F + 2 e⁻ (X = OH, hydroxo)", "ωB97M-V": 13.78, "PBE0-D3(BJ)": 13.67, "r²SCAN-D4": 13.8, "B2GP-PLYP-D3(BJ)": 13.79, "CCSD(T)": 13.9}], "agreement": {"margin": 0.05, "all methods": {"on_each_member's_sign": {"agree": 7, "disagree": 0}, "on_each_pair's_order": {"agree": 20, "disagree": 0, "too_close_to_tell": 1}}, "PBE0-D3(BJ) against ωB97M-V": {"on_each_member's_sign": {"agree": 7, "disagree": 0}, "on_each_pair's_order": {"agree": 20, "disagree": 0, "too_close_to_tell": 1}, "mean_difference": -0.111, "mean_absolute_difference_as_percent_of_the_mean_size": 0.8, "mean_absolute_difference_in_changes_between_members_as_percent_of_their_mean_size": 5.9}, "r²SCAN-D4 against ωB97M-V": {"on_each_member's_sign": {"agree": 7, "disagree": 0}, "on_each_pair's_order": {"agree": 20, "disagree": 0, "too_close_to_tell": 1}, "mean_difference": 0.0429, "mean_absolute_difference_as_percent_of_the_mean_size": 0.4, "mean_absolute_difference_in_changes_between_members_as_percent_of_their_mean_size": 8.5}, "B2GP-PLYP-D3(BJ) against ωB97M-V": {"on_each_member's_sign": {"agree": 7, "disagree": 0}, "on_each_pair's_order": {"agree": 20, "disagree": 0, "too_close_to_tell": 1}, "mean_difference": -0.00286, "mean_absolute_difference_as_percent_of_the_mean_size": 0.2, "mean_absolute_difference_in_changes_between_members_as_percent_of_their_mean_size": 7.9}, "CCSD(T) against ωB97M-V": {"on_each_member's_sign": {"agree": 7, "disagree": 0}, "on_each_pair's_order": {"agree": 21, "disagree": 0}, "mean_difference": 0.111, "mean_absolute_difference_as_percent_of_the_mean_size": 0.8, "mean_absolute_difference_in_changes_between_members_as_percent_of_their_mean_size": 7.6}}}, {"quantity": "the threshold at 0 K of dissociative attachment, with the electron on what remains, in eV", "methods_and_checks": ["A threshold is the least energy that an electron has to bring for the parts at rest, with no barrier or resonance calculated, and a negative one means that the step gives out energy. Single points in PySCF, in a triple-zeta basis with diffuse functions (quadruple zeta for CCSD(T)), on ωB97X-D3(BJ) structures, with a shared spin–orbit shift and, unless the value is vertical, zero-point energy. A member may never have been made. Each ion has the lowest form that any start reached. Other isomers weren't searched for, and may lie lower. Thresholds of attachment aren't checked against measurements."], "members": [{"member": "e⁻ + GeH2F2 → GeH2F⁻ + F (X = H)", "ωB97M-V": 3.43, "PBE0-D3(BJ)": 3.39, "r²SCAN-D4": 3.49, "B2GP-PLYP-D3(BJ)": 3.58, "CCSD(T)": 3.58}, {"member": "e⁻ + GeMe2F2 → GeMe2F⁻ + F (X = Me)", "ωB97M-V": 3.93, "PBE0-D3(BJ)": 3.92, "r²SCAN-D4": 4.01, "B2GP-PLYP-D3(BJ)": 4.03, "CCSD(T)": 4.03}, {"member": "e⁻ + GeF2Cl2 → GeFCl2⁻ + F (X = Cl)", "ωB97M-V": 1.26, "PBE0-D3(BJ)": 1.25, "r²SCAN-D4": 1.37, "B2GP-PLYP-D3(BJ)": 1.37, "CCSD(T)": 1.47}, {"member": "e⁻ + GeF2Br2 → GeFBr2⁻ + F (X = Br)", "ωB97M-V": 1.16, "PBE0-D3(BJ)": 1.14, "r²SCAN-D4": 1.26, "B2GP-PLYP-D3(BJ)": 1.27, "CCSD(T)": 1.34}, {"member": "e⁻ + GeF2I2 → GeFI2⁻ + F (X = I)", "ωB97M-V": 1.09, "PBE0-D3(BJ)": 1.07, "r²SCAN-D4": 1.19, "B2GP-PLYP-D3(BJ)": 1.22, "CCSD(T)": 1.27}, {"member": "e⁻ + GeF2(NH2)2 → GeF(NH2)2⁻ + F (X = NH2, amido)", "ωB97M-V": 3.35, "PBE0-D3(BJ)": 3.36, "r²SCAN-D4": 3.43, "B2GP-PLYP-D3(BJ)": 3.46, "CCSD(T)": 3.51}, {"member": "e⁻ + GeF2(OH)2 → GeF(OH)2⁻ + F (X = OH, hydroxo)", "ωB97M-V": 2.42, "PBE0-D3(BJ)": 2.46, "r²SCAN-D4": 2.56, "B2GP-PLYP-D3(BJ)": 2.56, "CCSD(T)": 2.65}], "agreement": {"margin": 0.05, "all methods": {"on_each_member's_sign": {"agree": 7, "disagree": 0}, "on_each_pair's_order": {"agree": 19, "disagree": 0, "too_close_to_tell": 2}}, "PBE0-D3(BJ) against ωB97M-V": {"on_each_member's_sign": {"agree": 7, "disagree": 0}, "on_each_pair's_order": {"agree": 20, "disagree": 0, "too_close_to_tell": 1}, "mean_difference": -0.00714, "mean_absolute_difference_as_percent_of_the_mean_size": 0.9, "mean_absolute_difference_in_changes_between_members_as_percent_of_their_mean_size": 2.0}, "r²SCAN-D4 against ωB97M-V": {"on_each_member's_sign": {"agree": 7, "disagree": 0}, "on_each_pair's_order": {"agree": 21, "disagree": 0}, "mean_difference": 0.0957, "mean_absolute_difference_as_percent_of_the_mean_size": 4.0, "mean_absolute_difference_in_changes_between_members_as_percent_of_their_mean_size": 2.1}, "B2GP-PLYP-D3(BJ) against ωB97M-V": {"on_each_member's_sign": {"agree": 7, "disagree": 0}, "on_each_pair's_order": {"agree": 20, "disagree": 0, "too_close_to_tell": 1}, "mean_difference": 0.121, "mean_absolute_difference_as_percent_of_the_mean_size": 5.1, "mean_absolute_difference_in_changes_between_members_as_percent_of_their_mean_size": 1.5}, "CCSD(T) against ωB97M-V": {"on_each_member's_sign": {"agree": 7, "disagree": 0}, "on_each_pair's_order": {"agree": 21, "disagree": 0}, "mean_difference": 0.173, "mean_absolute_difference_as_percent_of_the_mean_size": 7.3, "mean_absolute_difference_in_changes_between_members_as_percent_of_their_mean_size": 3.5}}}]}